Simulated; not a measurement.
{"formula": "TlMnCl3", "space_group": "Pnma", "property": "magnetocrystalline anisotropy and orbital moments", "method": {"name": "r²SCAN with spin–orbit coupling, in the projected form, by second variation, without the spins' canting", "program": "dft", "known_error": "On insulators with first-row d³ or high-spin d⁵ ions in our tests, it missed the measured anisotropy by up to 0.35 meV per magnetic atom. On eight of those in the DFT code, second variation missed by up to 0.13 meV, which was half of that crystal's measured value, and gave the wrong sign for one with a tiny anisotropy. r²SCAN has no unique form for spins that can tilt. On 60 random magnets with small cells, in the DFT code but with older PAW data and coarser k-meshes, the spin–orbit part in its multicollinear form, which we trust less, differed from the projected form's by a median of 21%, and had the other sign for 6."}, "notes": ["These values belong to the calculated collinear order, which may well not be the real one, and another order would have others.", "The anisotropy is for 0 K, and includes the dipolar energy. We haven't tested the orbital moments against measurements.", "An element's sites are numbered as they come in the structure.", "The remaining notes are on the crystal's structure and ground state.", "In our tests on five chlorides and bromides, the gap in r²SCAN with a U was up to 1.5 eV too narrow.", "With spin–orbit coupling a gap in r²SCAN+U+rVV10 is usually too narrow, so it needn't be nearer the real one than the gap without.", "r²SCAN+U+rVV10 can choose the wrong magnetic order, or give one to a crystal that really has none."], "caution": "Some of these results are doubtful; see the notes after them.", "structure": {"cell": {"a": 8.848, "b": 3.807, "c": 14.618}, "sites": [["Tl", "4c", 0.0643, 0.25, 0.1752], ["Mn", "4c", 0.3367, 0.25, 0.9439], ["Cl", "4c", 0.2196, 0.25, 0.7925], ["Cl", "4c", 0.3264, 0.25, 0.5022], ["Cl", "4c", 0.4758, 0.25, 0.1002]], "relaxed_in": "r²SCAN+U+rVV10 (U = 1.7 eV on Mn)", "starting_structure": "a calculated one from the Materials Project"}, "values": {"anisotropy_constant_MJ_per_m3": 0.049, "anisotropy_energy_meV_per_magnetic_atom": 0.038, "easy_axis": "b", "hard_axis": "c", "direction_is_clear_of_the_known_error": false, "orbital_moments_μB": {"spins along b": {"Mn": 0.005}, "spins along a": {"Mn": 0.005}}}, "ground_state": {"method": "r²SCAN+U+rVV10", "program": "dft", "energy_above_hull_meV_per_atom": 0, "magnetic_order": "antiferromagnetic", "kind_of_order_is_decided_in_this_method": false}, "notes_on_the_results": {"notes": ["In the calculated order, spins are parallel out to 6.61 Å, and opposed in all of the Mn–Mn pairs at 7.19 Å and in none at 7.61 Å. The real crystal's pattern can be another.", "Spin–orbit coupling is added to the collinear state by second variation. In r²SCAN the spin moments within atomic spheres are Mn ±4.40, Cl1 ±0.04, Cl2 ±0.07, Cl3 ±0.08 μB. This calculation leaves out the U, so its moments and gap differ from the ground state's. Without spin–orbit coupling, and on a rough k-mesh, the gap is about 2.9 eV.", "The easiest direction comes out as b. Spins along a cost 0.0377 meV per magnetic atom more, and along c, the hardest, 0.1155. The barrier between the first two is K = 0.049 MJ/m³. K is less than semilocal functionals usually miss by in an insulator, so which direction is easier isn't settled.", "In meV per magnetic atom, the energy along a less that along b is made of −0.008 from spin–orbit coupling in second variation and +0.046 from the dipolar fields between the atoms (without a sample's shape). Half the change in each element's spin–orbit energy is Tl +0.000, Mn −0.003, Cl −0.005. That splits what two elements cause together equally between them, and would add up to the first part if second order were exact.", "Orbital moments are means over a site's atoms, projected on orthogonalised (Löwdin) atomic orbitals, in second variation, and positive where parallel to the atom's spin.", "The dipolar part is summed over the spin density of the run without spin–orbit coupling. It leaves out each atom's field on itself, taking an atom to be all the points that lie nearest to it. With touching spheres as the atoms, it would be +0.044 meV per magnetic atom, in place of +0.046.", "In its projected form, r²SCAN sees the spin density only along the direction that is being tested, so a tilt of the spins away from that direction has no exchange field. Symmetry lets the spins cant when they lie along some of these directions. The projected form leaves out the energy of that canting, which can exceed the whole anisotropy, and reverse its sign. Second variation in the multicollinear form, which includes canting but can also give an ion a false anisotropy, above all one of spin ½, would make the whole energy along a less that along b +0.0397 meV per magnetic atom, in place of +0.0377.", "The finest k-mesh has 192 points, with a smearing of 0.05 eV. The directions are compared by their free energies at that smearing. The PAW data and the cutoff, of 528 eV, are the defaults of the DFT code.", "The remaining notes are on the crystal's structure and ground state.", "The magnetic order is undecided, since the lowest states are too close to rank with confidence.", "The gap depends on the order: in r²SCAN+U+rVV10 and on the same k-points, another state, with a net moment of 5.0 μB per formula unit, has a gap that is 0.15 eV narrower."]}, "run_times": {"this_property": ["r²SCAN single point (20 atoms, 24 k-points, spin-polarised): 21 s on 8 vCPUs (Intel Xeon).", "NumPy and SciPy, dipolar sum over the spin density: 18 s on 8 vCPUs (Intel Xeon).", "r²SCAN single point with force-theorem magnetic anisotropy, continued from the converged state, 3 runs (20 atoms, 24 k-points, spin-polarised): from 68 s to 4.4 min (192-point k-mesh for the non-self-consistent bands) on 8 vCPUs (Intel Xeon), summing to 9.2 min.", "Together these used 79 vCPU-minutes."]}}